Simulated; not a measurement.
{"formula": "La2NiGeO6", "space_group": "P2_1/c", "property": "dielectric response", "method": {"name": "r²SCAN+U (U = 2.4 eV on Ni) finite displacements for the vibrations and the Born charges, by forces and Berry phases, and HSE06 perturbation theory for the electronic permittivity, at 0 K, in its magnetic order and averaged over that order's domains", "program": "dft", "known_error": "In our tests of this method on magnetic insulators in which HSE06 gave a value, most of them with a U, the electronic permittivity was typically 5% from the measured one (12 crystals, whose mean errors reached 10%), and the static one typically 7% (15, many measured at room temperature, whose mean errors reached 21%)."}, "notes": ["Perturbation theory here doesn't take r²SCAN with spin, so the electronic permittivity is HSE06's, on the same structure.", "The indices and the reflectance, at normal incidence, hold well below the gap and above the vibrations, and the polarisability is by Clausius and Mossotti's relation. A single permittivity is a mean over directions, and the single index and the reflectance follow from the mean electronic permittivity. The principal indices are listed lowest first, and the birefringence is their spread.", "Tensors have x along a and y in the plane of a and b, and a Born tensor is that of the atom at its site's listed position, with a row for each direction of the field. An element's sites are numbered in the structure's order.", "The listed frequencies are harmonic, at Γ and transverse, with each degenerate set given once. Stability away from Γ wasn't calculated.", "The remaining notes are on the crystal's structure and ground state.", "In our tests on oxides of divalent Mn or Ni, the gap in r²SCAN with a U was mostly too narrow, by up to 1.8 eV.", "r²SCAN+U can choose the wrong magnetic order, or give one to a crystal that really has none."], "structure": {"cell": {"a": 5.525, "b": 5.492, "c": 9.522, "beta": 125.26}, "sites": [["La", "4e", 0.2553, 0.023, 0.75], ["Ni", "2a", 0, 0, 0], ["Ge", "2d", 0.5, 0, 0.5], ["O", "4e", 0.1907, 0.0092, 0.2611], ["O", "4e", 0.2741, 0.7149, 0.0375], ["O", "4e", 0.3256, 0.2335, 0.0381]], "relaxed_in": "r²SCAN+U (U = 2.4 eV on Ni)", "starting_structure": "a calculated one from the Alexandria database"}, "values": {"static_permittivity": 22.4, "electronic_permittivity": 4.45, "ionic_permittivity": 17.9, "refractive_index": 2.11, "principal_refractive_indices": [2.098, 2.105, 2.129], "birefringence": 0.031, "reflectance_below_the_gap": 0.127, "electronic_polarisability_Å3_per_formula_unit": 15.1, "static_permittivity_tensor": [[21.0, 0, -0.4], [0, 24.9, 0], [-0.4, 0, 21.2]], "electronic_permittivity_tensor": [[4.53, 0, 0], [0, 4.43, 0], [0, 0, 4.4]], "born_charges_e": [{"site": "La", "mean": 4.32, "tensor": [[4.53, -0.2, -0.04], [-0.09, 4.26, 0], [0.04, 0.01, 4.15]]}, {"site": "Ni", "mean": 2.08, "tensor": [[2.13, -0.03, 0.02], [-0.03, 2.03, 0.04], [0.05, 0, 2.09]]}, {"site": "Ge", "mean": 4.12, "tensor": [[4.13, -0.02, 0.05], [-0.1, 4.08, -0.1], [-0.16, -0.01, 4.16]]}, {"site": "O1", "mean": -2.48, "tensor": [[-2.54, -0.15, -0.15], [-0.12, -2.19, 0.03], [-0.16, 0.03, -2.71]]}, {"site": "O2", "mean": -2.47, "tensor": [[-2.64, 0.16, 0.05], [0.17, -2.5, -0.03], [0.07, 0.02, -2.28]]}, {"site": "O3", "mean": -2.47, "tensor": [[-2.49, -0.18, 0.11], [-0.18, -2.63, 0.15], [0.1, 0.15, -2.29]]}], "infrared_active_frequencies_cm-1": [84, 119, 128, 154, 161, 166, 170, 171, 204, 237, 239, 254, 261, 266, 267, 281, 301, 314, 321, 346, 349, 360, 371, 379, 423, 423, 517, 564, 569, 575, 583, 594, 605], "permittivity_that_each_adds": [0.0, 0.07, 0.82, 3.25, 2.67, 1.01, 1.58, 0.01, 0.0, 0.02, 0.07, 1.07, 1.23, 1.06, 0.0, 0.17, 0.01, 0.01, 0.13, 0.79, 0.92, 0.41, 1.03, 1.12, 0.02, 0.02, 0.02, 0.01, 0.02, 0.16, 0.12, 0.0, 0.1], "other_optical_frequencies_cm-1": [69, 100, 116, 131, 136, 141, 154, 174, 178, 229, 277, 308, 362, 396, 420, 434, 447, 462, 462, 469, 509, 621, 687, 705], "highest_polar_longitudinal_frequency_cm-1": 676}, "ground_state": {"method": "r²SCAN+U", "program": "dft", "energy_above_hull_meV_per_atom": 0, "magnetic_order": "antiferromagnetic"}, "notes_on_the_results": {"notes": ["Of the 17.9 that the ions add to the mean permittivity, 3.25 comes from the vibration at 154 cm⁻¹ (kinetic energy 45% La, 24% O, 17% Ge and 13% Ni), 2.67 from that at 161 cm⁻¹ (43% La, 21% O, 19% Ni and 16% Ge) and 1.58 from that at 170 cm⁻¹ (29% La, 28% Ni, 24% O and 20% Ge). The lowest vibration that adds 0.1 or more is at 128 cm⁻¹ (77% La and 12% Ge), and adds 0.82. The polar vibrations' mean frequency, weighted by what each adds and taken over inverse squares, is 195 cm⁻¹.", "The lowest optical vibration's kinetic energy is 79% La and 21% O, and the highest one's 100% O.", "The structure's symmetry forbids piezoelectricity.", "For comparison, the crystal was relaxed again and calculated wholly in PBEsol, with a U of 6.2 eV on Ni. Its volume there is 0.8% smaller. Its gap on the k-mesh is then 3.48 eV. That gives a mean electronic permittivity of 5.14 and a static one of 22.9, with the lowest vibration at 75 cm⁻¹. That relaxation, and any run in PBEsol with phonons or Berry phases, count in this record's times, but not in its values."]}, "run_times": {"this_property": ["r²SCAN+U finite-difference Γ-point phonons with their ground state (40 atoms, 24 k-points, spin-polarised): 46 min on 16 vCPUs (Intel Xeon).", "r²SCAN+U single point with Berry-phase polarisation, 61 runs (40 atoms, 3×3×3 k-mesh, spin-polarised): 23 to 98 s each on 16 vCPUs, summing to 53 min.", "HSE06 single point (40 atoms, 8 k-points, spin-polarised): 1.7 min on 16 vCPUs (Intel Xeon).", "HSE06 DFPT permittivity and Born charges with their ground state (40 atoms, 8 k-points, further k-points of its own for the field's response, spin-polarised): 17 min on 32 vCPUs (Intel Xeon).", "PBEsol+U single point, 2 runs (40 atoms, spin-polarised): 11 s (24 k-points) and 48 s (90 k-points) on 16 vCPUs (Intel Xeon).", "PBEsol+U relaxation (40 atoms, 24 k-points, spin-polarised, 6 steps): 32 s on 16 vCPUs (Intel Xeon).", "PBEsol+U single point with band energies, 2 runs (40 atoms, 90 k-points, spin-polarised): 2.1 min (bands at 34 k-points) and 2.6 min (bands at 93 k-points) on 16 vCPUs (Intel Xeon).", "PBEsol+U DFPT Γ-point phonons, permittivity and Born charges with their ground state (40 atoms, 3×3×3 k-mesh, further k-points of its own for the field's response, spin-polarised): 20 min on 16 vCPUs (Intel Xeon).", "Together these used 43 vCPU-hours."]}}